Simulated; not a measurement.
{"formula": "Cu8Zn2Ge", "space_group": "C2/m", "property": "relaxed structure and formation energy", "method": {"name": "r²SCAN", "program": "dft", "known_error": "On alloys and other crystals with few anions or none in our tests, it missed measured formation enthalpies by 0.05 eV per atom and volumes by 1.5% on average. Its competing phases and elements may have used any of our builds. Put on one zero, their energies agreed within 0.13 meV per atom in nine of ten, but about one magnetic run in fifty ended in another state."}, "notes": ["A learned potential took the relaxation's first steps, and DFT finished it. No distortion of lower symmetry was looked for, except any that an order of spins or orbitals brings, so the crystal may be unstable against one.", "The hull is built from a list of measured and predicted phases of these elements, in the same method. Most of those were relaxed by a learned potential and then loosely by DFT, which in a few left the potential's cell as it was.", "In our tests the cohesive energies of 22 transition metals missed by 0.4 eV per atom on average, and a compound carries its elements' errors in proportion.", "The states at the Fermi level are averaged over about 0.1 eV.", "A label such as Cu1 counts that element's sites, in the structure's order.", "The formation energy is relative to fcc Cu, hcp Zn and diamond Ge.", "Our list of phases has no other structure of this formula, so none was compared."], "structure": {"cell": {"a": 13.031, "b": 3.692, "c": 5.763, "beta": 105.98}, "sites": [["Cu", "4i", 0.0905, 0, 0.4499], ["Cu", "4i", 0.1807, 0, 0.9109], ["Cu", "4i", 0.361, 0, 0.8176], ["Cu", "4i", 0.4564, 0, 0.2778], ["Zn", "4i", 0.2778, 0, 0.3594], ["Ge", "2a", 0, 0, 0]], "relaxed_in": "r²SCAN", "before_relaxation": {"source": "a calculated one from the Alexandria database", "space_group": "C2/m", "cell": {"a": 13.228, "b": 3.728, "c": 5.874, "beta": 106.09}, "sites": [["Cu", "4i", 0.0901, 0, 0.4503], ["Cu", "4i", 0.181, 0, 0.9118], ["Cu", "4i", 0.3613, 0, 0.8173], ["Cu", "4i", 0.4562, 0, 0.2772], ["Zn", "4i", 0.2777, 0, 0.3581], ["Ge", "2a", 0, 0, 0]]}}, "values": {"formation_energy_eV_per_atom": -0.039, "energy_above_hull_meV_per_atom": 16, "cohesive_energy_eV_per_atom": 3.49, "band_gap_eV": 0.0, "states_at_fermi_level_per_eV_per_atom": 0.26, "unenhanced_sommerfeld_coefficient_mJ_per_K2_per_mol_of_atoms": 0.62, "density_g_per_cm3": 8.87, "volume_Å3_per_atom": 12.12, "magnetic_order": "none", "dimensions_of_bonding": 3, "is_polar": false, "nearest_neighbours_Å": {"Cu–Cu": 2.5, "Cu–Zn": 2.5, "Cu–Ge": 2.54}, "neighbours": {"Cu1": "1 Ge at 2.54 Å, 8 Cu at 2.55 to 2.60 Å and 3 Zn (2 at 2.55 and 1 at 2.63 Å) [cuboctahedron]", "Cu2": "1 Ge at 2.54 Å, 3 Zn (1 at 2.55 and 2 at 2.57 Å) and 8 Cu (1 at 2.55, 2 at 2.57 and 5 at 2.59 Å) [cuboctahedron]", "Cu3": "7 Cu at 2.55 to 2.60 Å, 3 Zn (1 at 2.56 and 2 at 2.59 Å) and 2 Ge at 2.60 Å [cuboctahedron]", "Cu4": "1 Zn at 2.50 Å, 9 Cu at 2.50 to 2.60 Å and 2 Ge at 2.61 Å [cuboctahedron]", "Zn": "10 Cu at 2.50 to 2.63 Å and 2 Zn at 2.68 Å [cuboctahedron]", "Ge": "12 Cu (4 at 2.54, 4 at 2.60 and 4 at 2.61 Å) [cuboctahedron]"}, "shortest_distances_of_other_pairs_Å": {"Zn–Ge": 3.64, "Ge–Ge": 3.69}, "lowest_mixture_of_other_formulas": [{"formula": "Cu3Zn", "space_group": "Pm-3m", "share_of_atoms": 0.727, "formation_energy_eV_per_atom": -0.076, "structure_is_by_analogy": true}, {"formula": "Cu", "share_of_atoms": 0.182}, {"formula": "Ge", "share_of_atoms": 0.091}], "energy_above_that_mixture_meV_per_atom": 16}, "notes_on_the_results": {"notes": ["The relaxed crystal is itself among the listed phases, one from Alexandria.", "No lower state came from starting with parallel spins."]}, "run_times": {"relaxation_and_ground_state": ["The learned potential PET-MAD, first guess at the structure, which DFT may not use (11 atoms): 16 s on 4 vCPUs (AMD EPYC).", "r²SCAN single point, 5 runs (11 atoms): from 9 s (240 k-points, light settings) to 46 s (768 k-points) on 4 vCPUs, summing to 1.8 min.", "r²SCAN relaxation, 2 runs (11 atoms): 26 s (336 k-points, 6 steps) and 69 s (768 k-points, 5 steps) on 4 vCPUs (Intel Xeon 6975P-C).", "r²SCAN single point with band energies (11 atoms, 405 k-points, bands at 501 k-points): 30 s on 4 vCPUs (AMD EPYC 9R45).", "Together these used 16 vCPU-minutes."]}}